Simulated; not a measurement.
{"formula": "BaCa14La", "space_group": "P4/mmm", "property": "altermagnetism and spin splitting", "method": {"name": "r²SCAN", "program": "dft", "known_error": "Its classing of a given order agreed with a second analysis for all 137 antiferromagnets in our tests, so it is as sure as the calculated order and structure."}, "notes": ["The remaining notes are on the crystal's structure and ground state.", "r²SCAN can give a metal moments that are too large, or that the real one lacks, and can choose the wrong order."], "values": {"is_altermagnet": false, "largest_spin_moment_within_a_sphere_μB": 0.83}, "structure": {"cell": {"a": 8.249, "c": 10.424}, "sites": [["Ba", "1a", 0, 0, 0], ["Ca", "1b", 0, 0, 0.5], ["Ca", "1d", 0.5, 0.5, 0.5], ["Ca", "2e", 0, 0.5, 0.5], ["Ca", "2f", 0, 0.5, 0], ["Ca", "8r", 0.2564, 0.2564, 0.2521], ["La", "1c", 0.5, 0.5, 0]], "relaxed_in": "r²SCAN", "starting_structure": "a calculated one from the Alexandria database"}, "ground_state": {"method": "r²SCAN", "program": "dft", "energy_above_hull_meV_per_atom": 26, "magnetic_order": "antiferromagnetic"}, "notes_on_the_results": {"notes": ["In the calculated order, spins are parallel out to 8.25 Å, and opposed in all of the La–La pairs at 10.42 Å and in none at 11.67 Å. The real crystal's pattern can be another.", "It isn't an altermagnet, since a translation takes one spin's atoms to the other's, which makes the two spins' bands the same at every k-point. None of the orders that were searched is one."]}}